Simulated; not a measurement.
{"formula": "Ba2YCu3O7", "space_group": "Pmmm", "property": "a calculation that gave no result", "of": {"calculation": "magnetocrystalline anisotropy", "settings": {"functional": "r2SCAN", "self-consistent": false}}, "method": {"name": "magnetocrystalline anisotropy, for the crystal as relaxed in r²SCAN", "program": "dft"}, "notes": ["The remaining notes are on the crystal's structure and ground state.", "Without a U, r²SCAN can turn an insulating oxide or halide with moments into a metal.", "r²SCAN can give a metal moments that are too large, or that the real one lacks, and can choose the wrong order."], "structure": {"cell": {"a": 3.819, "b": 3.868, "c": 11.639}, "sites": [["Ba", "2q", 0, 0, 0.318], ["Y", "1a", 0, 0, 0], ["Cu", "1h", 0.5, 0.5, 0.5], ["Cu", "2t", 0.5, 0.5, 0.1455], ["O", "1d", 0.5, 0, 0.5], ["O", "2r", 0, 0.5, 0.1221], ["O", "2s", 0.5, 0, 0.1224], ["O", "2t", 0.5, 0.5, 0.3411]], "relaxed_in": "r²SCAN", "starting_structure": "a measured one from the Crystallography Open Database"}, "ground_state": {"method": "r²SCAN", "program": "dft", "energy_above_hull_meV_per_atom": 9, "magnetic_order": "antiferromagnetic"}, "notes_on_the_results": {"notes": ["The anisotropy is not settled, since the spins' response to spin–orbit coupling could not be solved."]}, "run_times": {"this_calculation": ["r²SCAN single point with force-theorem magnetic anisotropy, stopped by an error (26 atoms, 135 k-points, spin-polarised): 89 s on 16 vCPUs (AMD EPYC)."]}}